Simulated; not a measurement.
{"formula": "Cs2LiAl3F12", "space_group": "R-3m", "property": "point defect", "of": {"defect": "interstitial Li"}, "method": {"name": "HSE06 supercell at one k-point, with the atoms held where r²SCAN left them after a search in PBEsol, and corrected for its size", "program": "VASP 6.6.1, with our DFT code for the band gap and the permittivities, and pydefect 0.10.1 for the correction"}, "notes": ["Charges from +1 to −1 were calculated, in a supercell of 72 atoms whose images lie 9.9 Å apart. There, at one mean-value k-point, away from Γ, VASP relaxed seven defect structures with PBEsol, and then, with r²SCAN, the best at each charge that the defect held. A relaxation stops, often at its first step in the second functional, once it is predicted to gain under 4 meV more in the first or 8 meV in the second, and that gain is counted. One that runs out of steps may have up to 50 meV left. The size correction (after Kumagai and Oba) uses a static permittivity of 5.5 to 8.2 by axis.", "Only its likeliest places were calculated, so a lower one may have been missed. Only the nearest neighbours are listed, so longer bonds may be left out.", "The remaining notes are on the crystal's structure and ground state.", "The gap of a halide in r²SCAN is typically 25 to 35% too narrow, by our tests."], "caution": "Some of these results are doubtful; see the notes after them.", "values": {"host_band_gap_eV": 9.62, "stable_charges": [1, 0], "further_charges_may_be_stable": true, "transition_levels": [{"charges": "+1/0", "above_valence_band_eV": null, "below_conduction_band_eV": null}]}, "structure": {"cell": {"a": 6.974, "c": 17.488}, "sites": [["Cs", "6c", 0, 0, 0.373], ["Li", "3a", 0, 0, 0], ["Al", "9d", 0.5, 0, 0.5], ["F", "18h", 0.1255, 0.8745, 0.1821], ["F", "18h", 0.1385, 0.8615, 0.9317]], "relaxed_in": "r²SCAN", "starting_structure": "a measured one from the Crystallography Open Database"}, "ground_state": {"method": "r²SCAN", "program": "our DFT code", "energy_above_hull_meV_per_atom": 0, "magnetic_order": "none"}, "notes_on_the_results": {"notes": ["VASP then ran HSE06 on two of the defect's structures and on the perfect cell, with the atoms held. Those are the states that were stable in r²SCAN or might become so, and the hybrid hasn't tested any other charge. The valence-band top is the perfect cell's highest level, moved by r²SCAN's step from its k-point to the true top, and the gap of 9.6 eV is HSE06's by our DFT code.", "As the Fermi level rises through the gap, the defect's charge goes from +1 to 0. (+1/0) isn't settled: at a charge of 0, the study in r²SCAN, with self-interaction taken out, traps its electron, and the hybrid binds it less than that study does, and by under 0.6 eV if at all, on a structure from that study. It isn't known whether the defect can turn negative.", "Counting from the valence-band top, the study from r²SCAN's energies, in the same gap, has (+1/0) at 8.37 eV. That study's energy at a charge of 0 isn't plain r²SCAN's, whose self-interaction tends to spread a carrier. The trapped electron's energy is taken from its orbital, as calculated in the same structure without that carrier. Not all of that study's levels are settled.", "At a charge of +1, it has 4 F at 1.78 to 2.12 Å.", "With self-interaction taken out, the study in r²SCAN traps an electron 1.25 eV from the conduction-band bottom, at a charge of 0. Methods can differ by half an eV or more on such a carrier, even on one structure.", "These further numbers aren't settled. A state at a charge of 0 isn't counted, since a carrier is bound less than in r²SCAN with its self-interaction taken out. If it is counted, then by HSE06's own states, at +1 and 0, (+1/0) lies 0.07 eV below the conduction-band bottom.", "No starting structure put a second electron into the first one's distortion, so a state with two may lie lower than any here, which would deepen its level or add one.", "HSE06 often makes so wide a gap too narrow, by a few tenths of an eV or, in the widest, by over 2 eV, so levels may lie further from one edge or both than is given, and one just inside the true gap may be missed."], "on_the_method": {"known_error": "This sort of defect wasn't checked systematically, but donors' levels deeper than 0.1 eV were 0.3 eV from measured ones on average, and anion vacancies' 0.5 eV."}}, "run_times": {"this_property": ["Our DFT code, r²SCAN single point (18 atoms, 50 k-points): 7 s on 4 vCPUs (AMD EPYC).", "Our DFT code, HSE06 single point with band energies (18 atoms, 3×3×3 k-mesh, bands at 1 k-point): 25 s on 16 vCPUs (AMD EPYC).", "Our DFT code, r²SCAN single point with band energies (18 atoms, 108 k-points, bands at 4 k-points): 10 s on 4 vCPUs (AMD EPYC).", "Our DFT code, r²SCAN DFPT Γ-point phonons, permittivity and Born charges with their ground state (18 atoms, 50 k-points, further k-points of its own for the field's response): 27 s on 16 vCPUs (AMD EPYC).", "pydefect, finite-size charge corrections, 16 runs: 2 to 4 s each on 4 vCPUs, summing to 42 s.", "Its runs, timed or not, include those on the perfect crystal, and the semilocal search for the defect's structures."]}}